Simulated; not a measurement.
{"defect": "interstitial H", "place": "9.7 Å from the electrode's outer plane at interface 1, in the amorphous SiO₂", "stack": "amorphous SiO₂ between Ru(0001) electrodes with 1.1 more O per nm²", "series": ["Interstitial H, in a stack of amorphous SiO₂ between Ru(0001) electrodes with 1.1 more O per nm², by its depth", "Interstitials in the middle of the oxide, in a stack of amorphous SiO₂ between Ru(0001) electrodes with 1.1 more O per nm², by the element", "Interstitial H in the middle of the oxide, for amorphous SiO₂ between electrodes, by the electrode"], "model": "The clean cell has 185 atoms and an area of 95 Å², with sides of 9.8 and 9.8 Å. It repeats the electrode and the oxide with no vacuum, so it's a shorted capacitor with two interfaces, whose outer planes of metal are 21.1 Å apart. The electrode is 5 atomic planes of hcp Ru(0001). It has r²SCAN's lattice. The oxide has 1 O atom beyond its formula for each interface. The learned potential PET-MAD melted the oxide and cooled it over 19 ps to its bulk's density, with springs that kept the electrode whole, the silica fully bonded and the layers from mixing. r²SCAN took the lowest of 2 such stacks, tried 14 local disturbances on it (none of the last round lowered it by over 0.06 eV), and relaxed its atoms and period. A later switch of two bonds lowered it by 0.7 eV, and is included. It is one model, and a real interface has many structures. A barrier comes from a straight line through the oxide's inner potentials, extended towards the metal, though in a glass they can bend. ", "method": "Plane-wave PAW DFT, with waves that fade out about a cutoff of 510 eV and end at 561, a shifted 2×2×1 k-mesh and 0.2 eV of Gaussian smearing, extrapolated to none. The meta-GGA r²SCAN and the screened hybrid HSE06 each relaxed all the atoms, and the meta-GGA LAK is a single point on r²SCAN's structures. Each functional's last run had a search for lower electronic states, and a free spin unless a note says otherwise. A hybrid gives the oxide the widest gap of these, and is the least suited to the metal. The learned potential PET-MAD relaxed 48 starts at this site. r²SCAN relaxed 6 of the resulting forms, and then the lowest with its ions moved as for a higher and a lower charge. HSE06 began from r²SCAN's lowest, from any near rival of another charge, and with those moves if a level lay near the Fermi level. Before r²SCAN's lowest form was chosen, another learned potential relaxed 64 distortions of the best so far, which gave no new form to try. The lattice is the clean stack's. Every formation energy includes r²SCAN's step to a 4×4×1 mesh, which is −0.02 eV. The oxide's band edges are its bulk's in the same functional, lined up by the potential at its inner atoms. A glass's lie in the tails of its bands. The cell is neutral, so any charge on the defect comes from the electrodes, whose Fermi level sets it. Every value is for this cell's 10.5 × 10¹³ defects per cm², with no correction to a lone defect. Inside the oxide that density favours smaller charges, lowers a positive defect's levels and raises a negative one's. No value has vibrations or temperature.", "known_errors": "Against 10 measured barriers for electrons, in stacks with stoichiometric interfaces, HSE06 was 1.34 eV off on average (42% of their size), mostly too low. That failed our check, as it did no better between like cases than predicting no change. Against 8 measured barriers for electrons, in stacks with oxidised interfaces, HSE06 was 0.80 eV off on average (25% of their size), mostly too low. That failed our check, as it did no better between like cases than predicting no change. A defect's shift of the barrier had the measured sign in 9 of 9 cases in HSE06, as a median over sites, though 7 of those medians were under 0.1 eV. No formation energy or size of a shift was checked. Where this model's barriers differ from a real gate's, a defect inside the oxide can take another charge there, and its energy differs by about its charge times that. In r²SCAN, doubling the cell's area (at one k-point) lowered the formation energies of charged defects inside the oxide by 0.07 to 0.21 eV in HfO₂ (four cases, averaging 3.5% of their mean size) and by 0.4 to 0.5 eV in SiO₂ (three, 23%). It moved two in amorphous Al₂O₃ by −0.1 and +0.7 eV, the second of which had rebuilt the small cell's glass, and two at an interface by up to 0.06 eV. A harder search, from other random starts, agreed within 0.02 eV in 22 of 23 sampled cases, and lowered one O vacancy in a glass by 1.4 eV (23%). Both used only PET-MAD. Further starts from another learned potential lowered 5 of 50 cases by over 0.1 eV, by a median of 0.4 eV (19%) and up to 4.8, and the method says whether this case had those. No search annealed, so a lower form can still be missed, above all in a glass.", "notes": ["By a continuum model that is good to about a factor of two, with a charge of +1 its periodic copies raise the formation energy by roughly 0.5 eV, against a lone defect's between the same electrodes.", "With a free spin HSE06 makes a false magnet of this electrode (0.32 μB on its average atom), which its values here include.", "In HSE06 the spins of far atoms differ from the clean stack's, which adds noise to that energy.", "Only places within 3 to 4 Å of one void were tried, and in a glass a search from 1 Å away has ended half an eV apart."], "conventions": "A formation energy exchanges atoms with H₂ molecules. Edges and peaks count from the Fermi level, and the near atoms' places from the defect, with z rising through the oxide from interface 1 to 2. The barrier runs from the Fermi level to the oxide's conduction edge, and HSE06's is for its own relaxed stack. The bands' shift fades towards a far electrode because the two are shorted. A peak is one in the density of Kohn–Sham states on the oxide's atoms near the defect, between −5 and +2.8 eV, and isn't a charge transition level. An orbital of both spins that lay wholly on those atoms would count as two states. The defect's charge state counts from the clean site, and is inferred from the count of electrons, the spin and the electrode's gain of Bader electrons, where those agree. Other charge states are given if they were found within 0.7 eV in r²SCAN, or 0.35 in HSE06. The electrode's gain is a tenth to four fifths of the charge, since the oxide's polarisation offsets part of it, and its outer layer can take part.", "formation_energy_eV": {"HSE06": 1.75, "LAK": 1.82, "r²SCAN": 1.81}, "inferred_charge_state": {"HSE06": "+1", "LAK": "+1", "r²SCAN": "+1"}, "other_charge_states_found_eV_higher": {"LAK": {"0": 0.39}, "r²SCAN": {"0": 0.43}}, "electron_barrier_of_the_clean_interface_eV": {"HSE06": 3.37, "LAK": 2.76, "r²SCAN": 3.07}, "agreement_of_the_functionals": {"formation_energy": "the same sign in all, with a spread of 0.07 eV, or 4% of its mean size"}, "relaxed_structure": {"HSE06": {"bonds_angstrom": {"H186": {"O151": 1.02}}, "largest_move_of_a_host_atom_angstrom": {"within 5 Å": 0.27, "beyond": 0.16}, "near_atoms_angstrom": {"H186": [0.0, 0.0, 0.0], "O151": [-0.1, -0.22, 0.99], "O148": [0.06, 0.29, -1.53], "Si130": [0.13, -1.93, 1.19], "Si112": [-0.01, 1.2, 2.01], "Si134": [-1.38, 1.0, -1.97], "O177": [-1.05, -2.44, 0.24], "O98": [-0.47, 2.39, 1.07], "O84": [-2.54, 0.15, -1.23], "Si153": [1.05, -0.46, -2.62], "O170": [1.59, -2.36, 0.66], "O135": [1.55, 1.28, 2.25], "O169": [2.08, -1.41, -1.79], "O159": [-1.32, 2.5, -1.39], "Si128": [-1.39, 3.25, 0.03], "O161": [0.04, -2.27, 2.73], "O150": [-0.84, 0.93, 3.35]}}, "r²SCAN": {"bonds_angstrom": {"H186": {"O151": 1.04}}, "largest_move_of_a_host_atom_angstrom": {"within 5 Å": 0.26, "beyond": 0.16}}}, "other_minima_without_the_electronic_search": {"HSE06": [{"eV_higher": 0.52, "bonded_to": "nothing", "spin_in_the_oxide_muB": 1.0}], "r²SCAN": [{"eV_higher": 0.04, "bonded_to": "one O"}, {"eV_higher": 0.38, "bonded_to": "one O"}, {"eV_higher": 0.43, "bonded_to": "nothing", "spin_in_the_oxide_muB": 1.0}]}, "electrons": {"HSE06": {"oxide_edges_nearest_the_defect_in_the_clean_stack_eV": {"valence": -4.15, "conduction": 3.32}, "those_edges_as_the_layer_of_defects_shifts_them_eV": {"valence": -5.98, "conduction": 1.49}, "peaks_that_it_adds_in_that_gap": "none found", "bader_electrons_gained_by_the_electrode": 0.56, "bader_charges": {"H186": 0.68, "O151": -1.56}, "their_changes_from_the_clean_stack": {"O151": 0.11}, "spin_on_the_near_atoms_muB": 0.0, "shift_of_the_oxide's_bands_eV_by_distance_from_that_interface": {"5 Å": -1.36, "8 Å": -1.82, "11 Å": -1.81, "15 Å": -1.27, "17 Å": -0.74}}, "LAK": {"oxide_edges_nearest_the_defect_in_the_clean_stack_eV": {"valence": -3.48, "conduction": 2.74}, "those_edges_as_the_layer_of_defects_shifts_them_eV": {"valence": -5.26, "conduction": 0.96}, "peaks_that_it_adds_in_that_gap": "none found", "bader_electrons_gained_by_the_electrode": 0.54, "bader_charges": {"H186": 0.68, "O151": -1.58}, "their_changes_from_the_clean_stack": {"O151": 0.12}, "spin_on_the_near_atoms_muB": 0.0, "shift_of_the_oxide's_bands_eV_by_distance_from_that_interface": {"5 Å": -1.32, "8 Å": -1.77, "11 Å": -1.76, "15 Å": -1.23, "17 Å": -0.72}}, "r²SCAN": {"oxide_edges_nearest_the_defect_in_the_clean_stack_eV": {"valence": -3.33, "conduction": 3.03}, "those_edges_as_the_layer_of_defects_shifts_them_eV": {"valence": -5.11, "conduction": 1.25}, "peaks_that_it_adds_in_that_gap": "none found", "bader_electrons_gained_by_the_electrode": 0.55, "bader_charges": {"H186": 0.67, "O151": -1.57}, "their_changes_from_the_clean_stack": {"O151": 0.11}, "spin_on_the_near_atoms_muB": 0.0, "shift_of_the_oxide's_bands_eV_by_distance_from_that_interface": {"5 Å": -1.33, "8 Å": -1.78, "11 Å": -1.76, "15 Å": -1.23, "17 Å": -0.71}}}, "run_times": ["search of the defect's forms with the learned potential PET-MAD, 2 runs (186 atoms): 203 to 204 s each on 16 vCPUs (AMD EPYC, Intel Xeon).", "relaxation with r²SCAN, 9 runs (185 to 186 atoms): 163 to 972 s each on 16 vCPUs (AMD EPYC).", "single point with r²SCAN, 5 runs (185 to 186 atoms): 195 to 763 s each on 16 vCPUs (AMD EPYC).", "relaxations with a learned potential, and not DFT (186 atoms): 10 s on one shared H100.", "single point with HSE06, 2 runs (185 to 186 atoms): 232 to 1,002 s each on one H200.", "relaxation with HSE06 (185 atoms): 164 s on one H100.", "single point with HSE06 (185 atoms): 198 s on one H100.", "relaxation with HSE06, 2 runs (186 atoms): 86 to 110 s each on one H200.", "single point with LAK, 3 runs (185 to 186 atoms): 747 to 1,217 s each on 16 vCPUs (AMD EPYC)."]}